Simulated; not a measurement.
{"formula": "CaYPd2Si4", "space_group": "Amm2", "property": "electric field gradients and quadrupole couplings", "method": {"name": "r²SCAN", "program": "our DFT code", "known_error": "In our tests on 74 crystals, 83 quadrupole couplings of various elements lay typically 10% from the measured ones, and within 25% four times in five, though small ones can be far off."}, "notes": ["The gradients are for atoms at rest. Vzz is the tensor's principal value of largest size. A coupling is the size of eQVzz/h, for the isotope's tabulated quadrupole moment Q (Stone, IAEA, INDC(NDS)-0833, 2021). A site's number counts its element's sites in the structure's order."], "caution": "Some of these results are doubtful; see the notes after them.", "structure": {"cell": {"a": 4.005, "b": 4.114, "c": 17.668}, "sites": [["Ca", "2a", 0, 0, 0], ["Y", "2b", 0.5, 0, 0.2041], ["Pd", "2a", 0, 0, 0.7739], ["Pd", "2b", 0.5, 0, 0.4284], ["Si", "2a", 0, 0, 0.3503], ["Si", "2a", 0, 0, 0.6395], ["Si", "2b", 0.5, 0, 0.5666], ["Si", "2b", 0.5, 0, 0.8522]], "relaxed_in": "r²SCAN", "starting_structure": "a calculated one from the Open Quantum Materials Database"}, "values": {"sites": {"Ca": {"Vzz_1e21_V_per_m2": 1.44, "asymmetry": 0.19, "Vzz_axis": "along c", "isotope": "43Ca", "quadrupole_coupling_size_MHz": 1.42, "highest_NQR_line_MHz": 0.303}, "Y": {"Vzz_1e21_V_per_m2": 4.55, "asymmetry": 0.36}, "Pd1": {"Vzz_1e21_V_per_m2": -3.35, "asymmetry": 0.98, "isotope": "105Pd", "quadrupole_coupling_size_MHz": 53.4, "highest_NQR_line_MHz": 14.2}, "Pd2": {"Vzz_1e21_V_per_m2": -5.28, "asymmetry": 0.28, "isotope": "105Pd", "quadrupole_coupling_size_MHz": 84.3, "highest_NQR_line_MHz": 24.9}, "Si1": {"Vzz_1e21_V_per_m2": -3.82, "asymmetry": 0.17}, "Si2": {"Vzz_1e21_V_per_m2": -1.77, "asymmetry": 0.97}, "Si3": {"Vzz_1e21_V_per_m2": 1.96, "asymmetry": 0.64}, "Si4": {"Vzz_1e21_V_per_m2": -3.85, "asymmetry": 0.27}}}, "ground_state": {"method": "r²SCAN", "program": "our DFT code", "energy_above_hull_meV_per_atom": 51, "magnetic_order": "none"}, "notes_on_the_results": {"notes": ["The gradient at Pd1 and Pd2 is what is left of large parts that cancel. In our repeats of gradients over 0.3 × 10²¹ V/m² that passed our other checks, our DFT code's and VASP's sizes differed by over a quarter at 3 of 36 sites of Pd and 12 of 55 of Pt.", "At Y, Pd1, Pd2, Si1, Si2, Si3 and Si4, a coarser mesh of k-points may change the gradient by up to a quarter, or by 0.04 × 10²¹ V/m² where it is small.", "Where the asymmetry is near 1, Vzz's sign and axis say little."]}, "run_times": {"this_property": ["Our DFT code, r²SCAN single point with electric field gradients, 2 runs (8 atoms): 13 s (1,404 k-points) and 25 s (2,700 k-points) on 16 vCPUs (AMD EPYC)."]}}